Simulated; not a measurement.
{"material": "amorphous Hf₇₅Ta₂₀La₅ oxide", "nominal_atomic_percent": {"Hf": 24.39, "La": 1.63, "O": 67.48, "Ta": 6.5}, "how_its_cells_were_made": "The learned potential PET-MAD-S 1.6 cooled 6 melts of about 98 atoms (starting temperature 4200 to 4400 K) at 93 to 98 K/ps, with its pressure corrected to DFT's, to 45% of their starting temperature, and then to 300 K in a few ps. VASP, in r²SCAN+rVV10 without spin, then relaxed each glass's atoms and volume at 0 K. Springs kept the hot anions from pairing. So fast a quench leaves more disorder than a real glass has, and the composition may really crystallise or unmix.", "cell": "Number 1 of 6. One cell's values scatter about the glass's.", "atoms_in_the_cell": {"Hf": 24, "La": 2, "O": 66, "Ta": 6}, "structure": {"method": "A learned potential's quench, last relaxed in r²SCAN+rVV10 by our DFT code.", "cubic_cell_side_angstrom": 10.745, "positions_angstrom": {"Hf": [[9.41, 0.61, 3.86], [1.52, 8.96, 4.02], [10.53, 9.72, 0.67], [3.79, 6.41, 2.8], [6.48, 2.53, 3.04], [5.89, 9.33, 2.58], [9.53, 3.83, 3.41], [10.43, 6.76, 5.7], [8.05, 7.5, 7.42], [0.49, 2.9, 10.46], [10.67, 3.77, 7.1], [1.33, 1.21, 5.49], [8.21, 1.02, 0.75], [5.42, 0.99, 8.4], [2.92, 2.92, 8.41], [2.15, 3.09, 2.82], [2.36, 5.65, 10.46], [6.67, 0.56, 5.58], [2.41, 6.8, 7.33], [5.02, 5.83, 8.43], [4.11, 3.59, 5.57], [0.12, 6.41, 2.05], [4.13, 9.07, 5.83], [4.73, 3.66, 0.48]], "La": [[9.42, 10.72, 7.65], [7.02, 6.11, 1.09]], "O": [[6.18, 4.44, 9.63], [0.66, 4.53, 2.87], [7.52, 4.22, 3.9], [2.89, 10.23, 10.45], [10.2, 1.28, 0.35], [8.63, 4.98, 10.2], [1.09, 9.27, 2.07], [2.34, 3.74, 0.77], [10.16, 7.65, 0.56], [1.01, 5.48, 6.51], [0.39, 9.79, 9.5], [9.09, 5.51, 2.3], [5.45, 2.16, 4.77], [7.09, 8.63, 1.07], [6.79, 5.91, 7.42], [3.38, 0.87, 8.07], [8.41, 10.34, 5.36], [3.79, 4.4, 9.54], [8.62, 2.46, 2.16], [7.37, 2.1, 9.95], [0.04, 7.38, 3.8], [2.79, 2.3, 4.52], [1.29, 4.18, 8.94], [6.03, 7.29, 9.66], [4.34, 2.36, 2.07], [0.19, 2.16, 3.72], [7.19, 1.16, 7.41], [0.22, 10.4, 4.62], [3.44, 4.65, 3.69], [6.65, 0.63, 2.13], [8.21, 6.7, 5.46], [2.14, 6.62, 1.58], [4.39, 5.61, 0.97], [9.77, 3.0, 8.91], [0.96, 0.18, 7.22], [2.69, 10.32, 5.09], [5.62, 4.86, 5.36], [1.63, 1.69, 9.53], [5.61, 7.29, 2.71], [1.02, 6.83, 9.04], [4.79, 2.77, 7.42], [4.41, 7.3, 6.73], [7.29, 9.22, 7.94], [8.55, 10.16, 10.23], [10.22, 1.98, 6.25], [9.67, 4.61, 5.33], [9.56, 5.74, 7.84], [8.58, 7.59, 9.42], [1.83, 2.88, 6.72], [7.91, 3.67, 7.1], [5.73, 10.36, 9.92], [3.43, 6.81, 9.19], [9.79, 8.27, 6.88], [7.89, 1.82, 4.43], [1.48, 7.83, 5.82], [4.37, 1.87, 10.22], [3.36, 8.01, 3.97], [1.97, 1.32, 1.71], [6.42, 3.86, 1.51], [0.27, 5.22, 0.23], [5.77, 9.64, 4.54], [9.19, 10.39, 2.13], [3.52, 4.97, 7.11], [2.82, 8.96, 7.69], [5.17, 10.47, 6.83], [4.21, 10.09, 2.02]], "Ta": [[6.95, 8.96, 9.9], [2.06, 10.33, 8.66], [10.04, 6.36, 9.64], [3.53, 0.71, 0.94], [7.87, 3.68, 9.02], [7.46, 4.94, 5.7]]}}, "density": {"method": "The volume that VASP's r²SCAN+rVV10 gave after the learned potential's quench.", "known_error": "It was 4% from the measured density (root mean square) in 45 oxide glasses and dense films.", "g_per_cm3": 8.97}, "thermal_conductivity": {"method": "Calculated by the harmonic theory of Allen and Feldman, in r²SCAN+rVV10 without spin, by our plane-wave PAW DFT code. That relaxed the cell's atoms again at its volume, to 0.003 eV/Å, and found its force constants by perturbation theory, at 500 eV and Γ. They were interpolated to 4×4×4 wavevectors, with the long-ranged forces of the Born charges. A mode's diffusivity sums its couplings to the others by the heat flux, and we gave that sum's delta function a Gaussian's standard deviation of 1.1 meV, which is four spacings of the lower half of the modes. The modes have Bose–Einstein statistics, and the structure is frozen at every temperature. Anharmonicity, the long free paths of sound waves, any electrons' heat and a film's interfaces are left out.", "known_error": "It usually reads low, and it failed its check on films. For about 55 bulk oxide glasses at room temperature, it gave a median 0.8 of the measured value, and 0.65 to 1.1 for eight in ten. About a quarter of those were measured as diffusivities, which we multiplied by our own heat capacities. For 19 oxide and nitride films the median was 0.8 too, but that range was 0.5 to 1.6, and it predicted the changes between one laboratory's films no better than assuming none. In–Zn and In–Ga–Zn oxides read 0.45 to 0.75, and no oxide of Hf or Zr could be checked. Other temperatures are nearly unchecked, and the cold values can be much lower still, as Si₃N₄'s was at 100 K.", "at_300_k_w_per_m_k": 0.786, "along_x_y_and_z_at_300_k_w_per_m_k": [0.81, 0.753, 0.795], "by_temperature_w_per_m_k": {"100 K": 0.387, "150 K": 0.53, "200 K": 0.642, "250 K": 0.725, "300 K": 0.786, "400 K": 0.863, "500 K": 0.906, "600 K": 0.932}}, "dielectric_response": {"method": "Perturbation theory in r²SCAN+rVV10 by our DFT code, on a shifted 2×2×2 mesh, with the ions' part from the harmonic modes at Γ. One soft mode can dominate that part in a cell.", "known_error": "These weren't themselves checked against measurements. In 356 oxide cells both constants were a median 2% above those of a method in VASP, whose static constant erred by about 25% against measured oxides. That one was 1.6 to 1.8 times too high for five of nine films with much La or Zr, and only 0.4 to 0.6 of the four highest measured constants, those of Nb₂O₅, SrTa₂O₆, LaLuO₃ and a bismuth borate.", "electronic_dielectric_constant": 4.39, "static_dielectric_constant": 21.3, "mean_born_charges_e": {"Hf": 5.0, "La": 4.39, "O": -2.49, "Ta": 5.92}}, "run_times": ["r²SCAN+rVV10 relaxation, perturbation theory with a field and Allen–Feldman sums in our DFT code (98 atoms): 800 s on 16 vCPUs (AMD EPYC)."]}